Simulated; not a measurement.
{"formula": "RbCoH3", "space_group": "P6_3/mmc", "property": "optical response and colour of a metal", "method": {"name": "r²SCAN", "program": "dft", "known_error": "In our tests on 21 metals, its reflectance near 633 nm missed the measured one by 4 percentage points in the median, but by 19 to 28 in copper, TiN and AuAl₂, and in an earlier test by 38 in VN."}, "notes": ["The spectrum is that of independent particles, without local fields or spin–orbit coupling. The free electrons' damping isn't calculated, but taken as 0.1 eV. The transitions between bands are smeared by 0.1 eV, and their lifetimes, which would smooth peaks and dips, are left out.", "A reflectance is a flat surface's at normal incidence, and the colour is that of its mirror reflection in daylight. They and ε are means over polarisations. The film is free-standing and has that mean ε, and the sunlight is AM1.5G. The sphere is far smaller than the wavelength, and a value for a range is a mean over photon energy. The dip is the lowest clear local minimum from 390 to 750 nm, and its place is only rough.", "These are the figures of the magnetic order that is given, and can change much with that order. The plasma energy and colour can be far off if the moments are false.", "The remaining notes are on the crystal's structure and ground state.", "r²SCAN can give a metal moments that are too large, or that the real one lacks, and can choose the wrong order."], "caution": "Some of these results are doubtful; see the notes after them.", "structure": {"cell": {"a": 5.86, "c": 4.589}, "sites": [["Rb", "2c", "1/3", "2/3", 0.25], ["Co", "2a", 0, 0, 0], ["H", "6h", 0.8789, 0.7578, 0.25]], "relaxed_in": "r²SCAN", "starting_structure": "a calculated one, made by putting other elements into a structure from the Materials Project or the Crystallography Open Database and relaxing it with the learned potential PET-OMat"}, "values": {"unscreened_plasma_energy_of_free_electrons_eV": null, "polarisation_of_plasmon_and_onset": "none, as they are those of the mean ε", "lowest_plasmon_eV": null, "interband_onset_eV": null, "reflectance_percent": {"450 nm": 8, "550 nm": 10, "633 nm": 17, "650 nm": 19}, "permittivity_at_633_nm": {"ε1": 2.5, "ε2": 0.7}, "dip_in_reflectance": {"wavelength_nm": 480, "reflectance_percent": 7}, "interband_ε2": {"0.5 eV": 1.0, "0.75 eV": 0.24, "1 eV": 0.12, "1.25 eV": 0.16, "1.5 eV": 0.12, "2 eV": 0.66, "3 eV": 0.59, "5 eV": 0.92}, "colour_CIELAB": {"L*": 39, "a*": 13, "b*": 9, "C*": 16}, "sunlight_absorbed_by_an_opaque_piece_percent": 74, "daylight_through_a_10_nm_film_percent": 92, "width_of_hyperbolic_range_eV": 1.55, "absorption_of_a_small_sphere_in_water_um2_per_um3": {"400 to 700 nm": 4.8, "700 to 1350 nm": 18}, "mean_interband_ε2_from_800_to_2500_nm": 0.23}, "ground_state": {"method": "r²SCAN", "program": "dft", "energy_above_hull_meV_per_atom": 0, "magnetic_order": "antiferromagnetic", "kind_of_order_is_decided_in_this_method": false}, "notes_on_the_results": {"notes": ["In this method it is a semimetal, whose few free carriers depend on how the Fermi level is smeared. Their plasma energy comes out about 1.4 eV (0.2 across c and 2.4 along c), which is too rough to count as a value, and the plasmon gets none either.", "Up to 8 eV, the mean ε₂ of the transitions between bands has 6 peaks, of which the lowest in energy and the most prominent are 0.67 at 2.3 eV, 1.5 at 4.6 eV, 5.3 at 5.8 eV and 4.0 at 6.8 eV. It is already over 1 at 0.3 eV, the lowest energy that is looked at, so no onset is given. But it falls under 1 higher up. Counting only energies below 5 eV, it stays there longest from 0.50 eV, and that stretch ends at 4.31 eV.", "At 633 nm, by axis, ε is 3.9 + 0.69i across c and −0.29 + 0.72i along c. Depending on the polarisation, it reflects 11% across c and 29% along c, a contrast of 18 points.", "Between 0.5 and 5 eV, a small sphere of it in water absorbs with its most prominent peak at 1.48 eV, where its cross-section for each volume is 193 μm² per μm³ and ε is −3.5 + 0.27i for the polarisation that absorbs most. The sphere's plasmon needs ε₁ near −3.5 and a small ε₂.", "From 0.3 eV, the lowest energy that is looked at, to 1.85 eV the crystal is hyperbolic: ε₁ is negative for one polarisation and positive for another, and in both larger in size than ε₂. The loss matters least at 1.04 eV, where ε is 3.7 + 0.10i across c and −11 + 0.64i along c. Its upper end is set by the negative ε₁, and just beyond it ε is −0.50 + 0.56i along c.", "The remaining notes are on the crystal's structure and ground state.", "The ground state's bands, in r²SCAN, touch or overlap only slightly, and that functional can close a real gap."]}, "run_times": {"this_property": ["r²SCAN single point with independent-particle optics (20 atoms, 550 k-points, 163 bands, k·p interpolation between the k-points, spin-polarised): 2.6 min on 16 vCPUs (Intel Xeon)."]}}